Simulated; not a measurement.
{"formula": "Mg2CdZn2Se5", "space_group": "Imm2", "property": "infrared spectrum", "method": {"name": "r²SCAN+rVV10, from the harmonic vibrations at Γ and the Born charges, with the response to a field in r²SCAN", "program": "dft", "known_error": "In our tests of r²SCAN on 200 measured infrared and Raman lines of 41 crystals, half of the frequencies were within 1.6% and nine in ten within 7%, soft ones worst, but no intensity was compared with a measurement."}, "notes": ["By symmetry, the optical modes are 4A2, seen in Raman spectra alone; and 9A1 + 5B1 + 9B2, seen in both Raman and infrared spectra.", "The lines are at their harmonic, transverse frequencies. Stability away from Γ wasn't calculated. Intensities are areas, averaged over directions and for a mole of the formula as it's written. A relative one has the largest as 100, and is null where symmetry forbids the line. Brackets give the direction of the field that is absorbed. Only the main shares of the kinetic energy are given. A line with no motion named may still stretch bonds.", "The remaining notes are on the crystal's structure and ground state.", "The gap in r²SCAN+rVV10 is typically 20 to 30% too narrow, by our tests."], "caution": "Some of these results are doubtful; see the notes after them.", "structure": {"cell": {"a": 4.117, "b": 20.597, "c": 5.889}, "sites": [["Mg", "4d", 0, 0.2003, 0], ["Cd", "2a", 0, 0, 0.0048], ["Zn", "4d", 0, 0.4004, 0.0012], ["Se", "2b", 0, 0.5, 0.2264], ["Se", "4d", 0, 0.1029, 0.2706], ["Se", "4d", 0, 0.3035, 0.2442]], "relaxed_in": "r²SCAN+rVV10", "starting_structure": "a calculated one, made by putting other elements into a structure from the Materials Project or the Crystallography Open Database and relaxing it with the learned potential PET-OMat"}, "values": {"infrared_active_lines": 23, "strongest_line_cm-1": 283, "its_intensity_km_per_mol": 363, "total_intensity_km_per_mol": 2169, "highest_polar_longitudinal_frequency_cm-1": 327, "lines": [{"frequency_cm-1": 44, "symmetry": "B1 (∥ a)", "relative_intensity": 0, "raman_active": true, "kinetic_energy": "Cd 47%, Se 44%"}, {"frequency_cm-1": 46, "symmetry": "A2", "relative_intensity": null, "raman_active": true, "kinetic_energy": "Se 55%, Zn 41%"}, {"frequency_cm-1": 62, "symmetry": "B1 (∥ a)", "relative_intensity": 0, "raman_active": true, "kinetic_energy": "Se 54%, Zn 31%"}, {"frequency_cm-1": 64, "symmetry": "B2 (∥ b)", "relative_intensity": 0, "raman_active": true, "kinetic_energy": "Se 37%, Cd 32%, Zn 30%"}, {"frequency_cm-1": 74, "symmetry": "A1 (∥ c)", "relative_intensity": 2, "raman_active": true, "kinetic_energy": "Se 48%, Cd 34%"}, {"frequency_cm-1": 74, "symmetry": "A2", "relative_intensity": null, "raman_active": true, "kinetic_energy": "Se 68%, Mg 20%"}, {"frequency_cm-1": 82, "symmetry": "B2 (∥ b)", "relative_intensity": 0, "raman_active": true, "kinetic_energy": "Se 44%, Zn 34%"}, {"frequency_cm-1": 96, "symmetry": "A1 (∥ c)", "relative_intensity": 0, "raman_active": true, "kinetic_energy": "Se 59%, Zn 25%"}, {"frequency_cm-1": 120, "symmetry": "A1 (∥ c)", "relative_intensity": 0, "raman_active": true, "kinetic_energy": "Se 62%, Zn 25%"}, {"frequency_cm-1": 123, "symmetry": "B2 (∥ b)", "relative_intensity": 2, "raman_active": true, "kinetic_energy": "Se 66%, Zn 18%"}, {"frequency_cm-1": 171, "symmetry": "B2 (∥ b)", "relative_intensity": 4, "raman_active": true, "kinetic_energy": "Se 90%"}, {"frequency_cm-1": 177, "symmetry": "B1 (∥ a)", "relative_intensity": 44, "raman_active": true, "kinetic_energy": "Se 65%, Cd 30%"}, {"frequency_cm-1": 179, "symmetry": "A1 (∥ c)", "relative_intensity": 0, "raman_active": true, "kinetic_energy": "Se 36%, Zn 29%, Cd 29%"}, {"frequency_cm-1": 180, "symmetry": "A1 (∥ c)", "relative_intensity": 0, "raman_active": true, "kinetic_energy": "Se 92%"}, {"frequency_cm-1": 187, "symmetry": "B2 (∥ b)", "relative_intensity": 38, "raman_active": true, "kinetic_energy": "Se 72%, Cd 19%"}, {"frequency_cm-1": 196, "symmetry": "A2", "relative_intensity": null, "raman_active": true, "kinetic_energy": "Se 53%, Zn 47%", "motion": "stretches Zn–Se"}, {"frequency_cm-1": 197, "symmetry": "B1 (∥ a)", "relative_intensity": 48, "raman_active": true, "kinetic_energy": "Se 57%, Zn 42%", "motion": "stretches Zn–Se"}, {"frequency_cm-1": 200, "symmetry": "A1 (∥ c)", "relative_intensity": 84, "raman_active": true, "kinetic_energy": "Se 49%, Zn 45%", "motion": "stretches Zn–Se"}, {"frequency_cm-1": 201, "symmetry": "B2 (∥ b)", "relative_intensity": 8, "raman_active": true, "kinetic_energy": "Se 49%, Zn 46%", "motion": "stretches Zn–Se"}, {"frequency_cm-1": 214, "symmetry": "A1 (∥ c)", "relative_intensity": 3, "raman_active": true, "kinetic_energy": "Se 53%, Zn 47%", "motion": "stretches Zn–Se"}, {"frequency_cm-1": 219, "symmetry": "B2 (∥ b)", "relative_intensity": 46, "raman_active": true, "kinetic_energy": "Se 57%, Zn 42%", "motion": "stretches Zn–Se"}, {"frequency_cm-1": 277, "symmetry": "A1 (∥ c)", "relative_intensity": 21, "raman_active": true, "kinetic_energy": "Mg 77%, Se 23%", "motion": "stretches Mg–Se"}, {"frequency_cm-1": 280, "symmetry": "A2", "relative_intensity": null, "raman_active": true, "kinetic_energy": "Mg 76%, Se 24%", "motion": "stretches Mg–Se"}, {"frequency_cm-1": 283, "symmetry": "B1 (∥ a)", "relative_intensity": 100, "raman_active": true, "kinetic_energy": "Mg 76%, Se 24%", "motion": "stretches Mg–Se"}, {"frequency_cm-1": 291, "symmetry": "B2 (∥ b)", "relative_intensity": 91, "raman_active": true, "kinetic_energy": "Mg 80%, Se 19%", "motion": "stretches Mg–Se"}, {"frequency_cm-1": 297, "symmetry": "A1 (∥ c)", "relative_intensity": 89, "raman_active": true, "kinetic_energy": "Mg 79%, Se 20%", "motion": "stretches Mg–Se"}, {"frequency_cm-1": 312, "symmetry": "B2 (∥ b)", "relative_intensity": 16, "raman_active": true, "kinetic_energy": "Mg 91%", "motion": "stretches Mg–Se"}]}, "ground_state": {"method": "r²SCAN+rVV10", "program": "dft", "energy_above_hull_meV_per_atom": 21, "magnetic_order": "none"}, "notes_on_the_results": {"notes": ["The second strongest line, at 291 cm⁻¹, is 91% as strong as the strongest, so a small error could make them change places.", "The Born charges, as means over directions and each element's atoms, are 1.96 for Mg, 2.10 for Cd, 2.03 for Zn and −2.01 for Se."]}, "run_times": {"this_property": ["r²SCAN+rVV10 finite-difference Γ-point phonons with their ground state (10 atoms, 64 k-points): 4.5 min on 16 vCPUs (AMD EPYC).", "r²SCAN DFPT permittivity and Born charges with their ground state (10 atoms, 64 k-points, 256-point k-mesh for the field's response in a reduced basis): 4.9 min on 16 vCPUs (Intel Xeon).", "r²SCAN DFPT permittivity and Born charges with their ground state (10 atoms, 288 k-points, 1,792-point k-mesh for the field's response in a reduced basis): 11 min on 32 vCPUs (Intel Xeon).", "Together these used 8.4 vCPU-hours."]}}